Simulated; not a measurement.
{"formula": "Ba3PuSe7", "space_group": "Imm2", "property": "magnetic ground state among collinear orders", "method": {"name": "r²SCAN+rVV10", "program": "dft", "known_error": "On compounds of Ce, Yb and the actinides in our tests, it told rightly whether a magnet has a net moment or is an antiferromagnet in 29 of 41, and gave moments to 30 of 43 that have no magnetic order."}, "notes": ["The moments are spins alone, and a site's is that within a sphere whose radius is about 0.4 of its atom's shortest bond.", "A label such as Se1 counts that element's sites, in the structure's order.", "The values with spin–orbit coupling rest on a further run, with no atom moved and the spins started along c. All the others leave it out. A small change in an actinide's spin doesn't show that the coupling matters little.", "A partly filled 5f shell has several states in r²SCAN, and a calculation can end in one that is up to 0.1 eV per atom above the lowest, with another gap and another ranking of the magnetic orders.", "The moments on plutonium are the spins alone, without the orbital moment, which opposes the spin and is usually as large or larger. The real moments on plutonium, and their order, may be quite different, or they may vanish. With five 5f electrons plutonium's real moment is about 1 μB at most, and with six it is zero, so a larger spin here doesn't mean a larger real moment.", "r²SCAN puts the filled 5f levels of plutonium too high and the empty ones too low, so the real gap may be much wider than r²SCAN's."], "caution": "Some of these results are doubtful; see the notes after them.", "structure": {"cell": {"a": 5.758, "b": 12.382, "c": 9.454}, "sites": [["Ba", "2a", 0, 0, 0], ["Ba", "4d", 0, 0.2592, 0.29], ["Pu", "2b", 0, 0.5, 0.9099], ["Se", "2a", 0, 0, 0.3566], ["Se", "4c", 0.294, 0, 0.6956], ["Se", "4d", 0, 0.2687, 0.9455], ["Se", "4d", 0, 0.4041, 0.618]], "relaxed_in": "r²SCAN+rVV10", "starting_structure": "a guess, made by putting other elements into another crystal's structure, and relaxing or resizing it with learned potentials"}, "values": {"magnetic_order": "ferromagnetic", "kind_of_order_is_decided_in_this_method": false, "net_moment_μB_per_formula_unit": 4.0, "magnetisation_T": 0.14, "site_moments_μB": {"Pu": 4.24, "Se1": -0.08, "Se3": -0.07, "Se4": -0.03}, "with_spin_orbit": {"sizes_of_spin_moments_μB": {"Pu": 4.02}, "net_spin_moment_μB_per_formula_unit": 3.86}, "without_it_on_the_same_k_points": {"sizes_of_spin_moments_μB": {"Pu": 4.24}, "net_spin_moment_μB_per_formula_unit": 4.0}, "list_of_orders_from_another_structure_or_filling": [{"order": "spins opposed in all of the Pu–Pu pairs at 5.78 Å and half at 8.30 Å", "energy_meV_per_magnetic_atom": -16.0}, {"order": "spins opposed in none of the Pu–Pu pairs at 5.78 Å and half at 8.30 Å", "energy_meV_per_magnetic_atom": -2.1}, {"order": "parallel spins", "energy_meV_per_magnetic_atom": 0}, {"order": "spins opposed in none of the Pu–Pu pairs at 5.78 Å and all at 8.30 Å", "energy_meV_per_magnetic_atom": 1.2}]}, "ground_state": {"method": "r²SCAN+rVV10", "program": "dft", "energy_above_hull_meV_per_atom": 7}, "notes_on_the_results": {"notes": ["By their coarse meshes of k-points, the list's energies can be several meV off.", "The runs in the list of orders had another structure, spin state or filling of the orbitals than the ground state, so their energies don't measure the coupling of its spins.", "The magnetic order is undecided, since an order that lay near or below parallel spins in rougher runs has no final run on this structure. The values are for the lowest that has one. The pairs that Se bridges at over 140° are Pu–Se–Pu at 5.76 Å (160°).", "This is the lowest state found from four collinear starts. The list's distances and energies, per Pu, are from rougher runs with fewer k-points, on the structure to which parallel spins first relaxed. With the two compared states relaxed and with the full k-points, the best other state lies 4.0 meV per Pu higher.", "Parallel spins gain 33 meV per Pu by a distortion that changes the crystal's symmetry, to which an opposed order led. Much of that gain may come from another filling of the f orbitals, and not from the atoms' moves.", "A distortion to a lower symmetry strains the crystal by up to 0.5% and shifts atoms by up to 0.06 Å, which is averaged out in the structure that is given. Before that averaging, Pu has 8 Se at 2.87 to 3.01 Å.", "Another order, which lay 2.1 meV per Pu below parallel spins in the rougher runs, has no final run on this state's structure. So their lead may be smaller."]}}